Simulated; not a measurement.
{"material": "amorphous ZnSnO₃", "defect": "Ge in place of Zn", "method": "These results are calculated by density functional theory, in the hybrid HSE06 unless a key names another functional. The film is modelled by 6 periodic cells, with no surface, which were chosen from 8 for a low energy and a wide gap. First the learned potential PET-MAD-S 1.6 quenched them from the melt at about 60 K/ps, with springs to keep hot anions from pairing. r²SCAN then aged each by keeping whichever of over 100 local disturbances lowered it, and r²SCAN+rVV10 relaxed it to zero stress. Plain r²SCAN then relaxed its atoms once more. Each site is a random Zn atom of a cell. The film only relaxes about the defect, and isn't melted or annealed with it, so an impurity that was there during growth may be bonded otherwise. Our plane-wave PAW DFT code relaxed each charge at fixed volume and spin, first in r²SCAN (500 eV) from distorted starts and from the neighbouring charges' structures, and then in HSE06 (450 eV) from the best of those, at the k-point (¼, ¼, ¼), with Γ too for the band edges. Spin–orbit coupling and zero-point motion are left out. Charged cells have Kumagai and Oba's correction, and vertical levels that of Gake et al., both in our own code, with the film's dielectric constants from perturbation theory in r²SCAN, at Γ in one to three of its cells. A carrier that is trapped away from the defect gets a point charge of its own, even in a neutral cell. Where such a neutral has one pair and no spin, the defect's point charge is shifted by the dipole of the ions' moves. With a distant carrier the correction is rough, and can be off by more than the error stated below.", "known_error": "In our tests, mostly on vacancies, H and main-group guests in oxides and nitrides, a site's thermodynamic level in HSE06 moved by 0.05 eV in VASP at the same structures (root mean square), by 0.2 in a cell four times as large, and by 0.2 with 60% more starts, which moved a mean of six sites by 0.1. Most hardly moved, and a few by 1 eV or more. Those starts moved HSE06's vertical levels by 0.4 eV, and formation energies in both HSE06 and r²SCAN by 0.2, apart from two sites in Si₃N₄. Where we compared them, HSE06's gaps of such cells lay from about 1.5 eV under measured ones (SiO₂ and AlN) to about 1 over (Nb₂O₅), so whether a level near an edge is in a real film's gap isn't settled.", "check_against_measurements": "In HSE06, eleven vertical levels in amorphous oxides were 0.9 eV from measured absorption, photoemission and detrapping energies (root mean square), which misses our bar of 0.6, though an absorption also has the attraction that these leave out. The error in a change was 1.2 eV, against 2.1 for predicting none. HSE06's thermodynamic levels in two silicate glasses failed against redox potentials in melts: under 80% of pairs were in order, and changes were worse than predicting none. A melt compensates each charge and these cells don't, and the errors follow the defect's charge, by about 1 eV for each unit.", "definitions": "A level is the Fermi level at which two relaxed charges are equal in energy, whatever barrier lies between them. A vertical level keeps the atoms of its first charge, and has no attraction between electron and hole. Each method's edges are its own highest filled and lowest empty levels of the same cell with nothing added. They can be tail states, and they and the film's own traps can lie on the miscoordinated atoms that a fast quench leaves. U is the level at which a charge gains an electron less that at which it loses one. It is given only at sites where every carrier is on or beside the defect, and the spin on the Ge changes in both steps with no bond between anions made or broken, so its mean needn't be the difference of the mean levels. A carrier counts as spread if under about half of it lies in a sphere of 15 atoms' volume. So small a cell can't hold a shallow, hydrogen-like state. A state with no unpaired electron is spin-restricted. Each method has its own state of each charge, which is the lowest that it found before any correction, except that one with a spread carrier has to be 0.7 eV lower to count, and one with a carrier trapped elsewhere 0.5 eV. Charges that weren't tried can be lower, as the film itself can trap further carriers. A bond is any contact within 0.45 Å of the covalent radii's sum that no third atom bridges at over 80°. But two cations, or two anions, that have two N or O neighbours in common count as bonded only if they share a filled orbital near the gap. Formation energies have the Fermi level at the method's own valence edge, and exchange atoms with Ge and hcp Zn. They leave out what the glass itself gained, where undoing the defect shows a gain. If the Ge held all the change, its formal valence would be the charge plus 2. An atom's spin or share is that in its Voronoi cell. Where a state lists contacts between the film's cations, two that have an N or O neighbour in common appear only if they share a filled orbital near the gap. A real bond can be missing from that list.", "charges_tried": ["+2", "+1", "0", "−1"], "site": "6 of 6", "place_angstrom": [10.54, 2.41, 4.13], "bonds_of_the_Zn_that_was_there_in_r2scan": "O at 1.93, O at 1.94, O at 1.98, O at 1.99 Å", "the_host_cells_atoms_by_number_of_bonds_in_r2scan": {"O": {"3": 43, "4": 20}, "Sn": {"5": 6, "6": 15}, "Zn": {"4": 16, "5": 5}}, "structure_before_relaxing_made_from_the_r2scan_host": {"lattice_angstrom": [[10.931, -0.06, -0.038], [-0.057, 10.764, -0.009], [-0.039, -0.009, 11.216]], "positions_angstrom": {"O1": [8.85, 0.82, 0.41], "O2": [0.03, 9.98, 2.48], "O3": [3.78, 0.92, 6.0], "O4": [9.13, 6.54, 5.35], "O5": [6.94, 2.47, 2.72], "O6": [0.09, 7.4, 3.5], "O7": [7.5, 9.18, 10.05], "O8": [3.66, 3.14, 4.32], "O9": [6.67, 7.82, 4.94], "O10": [1.49, 5.23, 7.82], "O11": [2.49, 6.38, 4.69], "O12": [9.9, 8.09, 0.79], "O13": [5.19, 1.1, 9.05], "O14": [1.04, 8.43, 9.97], "O15": [1.39, 2.72, 6.97], "O16": [0.16, 9.62, 6.33], "O17": [8.4, 1.33, 8.66], "O18": [10.15, 7.43, 7.9], "O19": [6.67, 2.05, 6.4], "O20": [10.23, 5.59, 9.91], "O21": [7.55, 6.45, 10.49], "O22": [5.57, 5.61, 3.37], "O23": [9.93, 2.51, 2.31], "O24": [7.69, 4.59, 1.11], "O25": [5.06, 8.12, 0.39], "O26": [9.46, 3.15, 10.82], "O27": [7.79, 9.44, 2.19], "O28": [5.07, 5.14, 11.92], "O29": [5.25, 8.93, 8.5], "O30": [4.6, 8.67, 2.99], "O31": [5.09, 5.97, 9.47], "O32": [0.3, 4.28, 4.61], "O33": [3.5, 3.14, 10.13], "O34": [3.05, 5.8, 2.16], "O35": [7.09, 6.81, 7.83], "O36": [1.99, 7.91, 7.73], "O37": [4.65, 6.7, 6.61], "O38": [9.16, 1.73, 5.3], "O39": [0.8, 2.66, 9.71], "O40": [2.32, 9.14, 4.65], "O41": [3.38, 0.27, -0.01], "O42": [0.52, 0.4, 0.07], "O43": [6.07, 10.71, 4.37], "O44": [2.33, 0.14, 8.51], "O45": [4.39, 9.18, 6.18], "O46": [8.46, 4.35, 4.12], "O47": [1.25, 1.35, 3.98], "O48": [6.56, 2.66, 10.96], "O49": [4.16, 3.8, 7.36], "O50": [7.84, 9.45, 6.82], "O51": [10.45, 5.29, 1.55], "O52": [6.58, 4.74, 5.91], "O53": [3.79, 0.43, 2.8], "O54": [4.28, 2.77, 1.44], "O55": [10.21, 10.38, 8.95], "O56": [8.44, 6.71, 2.8], "O57": [9.21, 9.49, 4.53], "O58": [6.89, 4.1, 8.69], "O59": [9.34, 4.28, 7.21], "O60": [1.84, 5.34, 10.55], "O61": [5.78, 0.16, 0.94], "O62": [2.3, 8.64, 1.45], "O63": [1.64, 3.3, 1.23], "Sn64": [4.01, 10.29, 4.56], "Sn65": [5.57, 5.25, 7.63], "Sn66": [2.43, 3.54, 8.43], "Sn67": [6.09, 7.77, 9.91], "Sn68": [9.93, 1.39, 9.9], "Sn69": [8.26, 2.65, 1.21], "Sn70": [8.15, 3.34, 5.93], "Sn71": [9.49, 8.31, 6.16], "Sn72": [0.61, 9.2, 0.56], "Sn73": [0.19, 4.24, 11.27], "Sn74": [0.83, 6.62, 9.08], "Sn75": [0.87, 9.58, 8.2], "Sn76": [7.26, 6.0, 4.41], "Sn77": [6.1, 8.25, 6.81], "Sn78": [6.52, 4.71, 10.6], "Sn79": [9.45, 8.53, 2.76], "Sn80": [2.96, 7.67, 6.04], "Sn81": [4.05, 9.67, 1.27], "Sn82": [3.22, 4.43, 0.62], "Sn83": [4.84, 1.62, 10.95], "Sn84": [10.13, 5.52, 3.56], "Zn85": [8.95, 6.29, 0.67], "Zn86": [6.49, 8.99, 3.42], "Zn87": [2.28, 2.12, 5.45], "Zn88": [4.13, 10.63, 7.94], "Zn89": [0.66, 10.25, 4.46], "Zn90": [6.7, 2.13, 8.45], "Zn91": [7.51, 10.12, 0.45], "Zn92": [8.22, 10.15, 8.62], "Zn93": [5.88, 4.02, 2.28], "Zn94": [1.99, 7.36, 3.0], "Zn95": [-0.34, 0.94, 1.79], "Zn96": [8.82, 5.83, 8.37], "Zn97": [3.6, 5.01, 3.98], "Zn98": [4.89, 2.59, 5.84], "Zn99": [4.8, 6.81, 1.9], "Zn100": [5.79, 1.03, 2.75], "Zn101": [7.88, 0.27, 5.33], "Zn102": [1.96, 1.11, 10.2], "Zn103": [0.22, 4.29, 6.56], "Zn104": [2.72, 2.17, 2.69], "Ge105": [10.54, 2.41, 4.13]}}, "gap_in_hse06_ev": 2.66, "gap_in_r2scan_ev": 1.42, "levels": [{"charges": "+2/+1", "above_valence_edge_in_hse06_ev": null, "below_conduction_edge_in_hse06_ev": null, "notes_on_hse06": ["Here there is no value, as a carrier is spread over the cell at charge +1."]}, {"charges": "+1/0", "above_valence_edge_in_hse06_ev": null, "below_conduction_edge_in_hse06_ev": null, "notes_on_hse06": ["Here there is no value, as a carrier is spread over the cell at charge +1."]}, {"charges": "0/−1", "above_valence_edge_in_hse06_ev": null, "below_conduction_edge_in_hse06_ev": null, "notes_on_hse06": ["Here there is no value, as a carrier is spread over the cell at charge −1."]}, {"charges": "+2/0", "above_valence_edge_in_hse06_ev": 2.96, "below_conduction_edge_in_hse06_ev": -0.3, "above_valence_edge_in_r2scan_ev": 2.01, "notes_on_hse06": ["Here it lies above the conduction edge, so charge 0 is at best metastable.", "Here a carrier lies mainly on the film's atoms beyond the defect's first neighbours at charge 0, in a trap that the film has anyway or that the defect made."]}], "states_in_hse06": [{"charge": "+2", "unpaired_electrons": 0, "lowest_of_the_charges_tried_at_fermi_levels": "throughout the gap", "formation_energy_in_r2scan_ev": -3.56, "correction_included_in_hse06_ev": 0.52, "bonds_of_the_added_Ge": "O at 1.73, O at 1.74, O at 1.78, O at 1.81 Å", "unpaired_electrons_tried_in_either_method": [0], "starts": {"HSE06": 1, "r²SCAN": 7}, "largest_force_ev_per_angstrom": 0.014, "relaxed_positions_of_atoms_that_moved_over_0.15_angstrom": {"O1": [8.68, 0.91, 0.02], "O2": [0.03, 10.24, 2.47], "O5": [7.01, 2.34, 2.58], "O6": [0.1, 7.72, 3.45], "O8": [3.82, 3.19, 4.44], "O9": [6.76, 7.73, 5.04], "O10": [1.64, 5.28, 7.94], "O11": [2.36, 6.32, 4.75], "O12": [9.81, 8.37, 0.77], "O13": [5.07, 0.96, 9.15], "O15": [1.41, 2.88, 6.85], "O16": [0.18, 9.66, 6.14], "O17": [8.63, 1.91, 8.44], "O18": [9.93, 7.94, 7.9], "O19": [6.68, 1.87, 6.64], "O20": [10.4, 5.82, 9.87], "O23": [9.79, 2.35, 2.49], "O26": [9.63, 3.21, 10.91], "O27": [7.65, 9.74, 2.2], "O29": [5.12, 8.77, 8.53], "O30": [4.69, 8.52, 2.93], "O32": [0.0, 4.29, 4.5], "O38": [9.03, 2.19, 5.4], "O39": [0.86, 2.66, 9.56], "O40": [2.43, 9.06, 4.58], "O42": [0.48, 0.6, 0.1], "O43": [6.11, 10.58, 4.47], "O46": [8.53, 4.51, 3.69], "O47": [1.51, 1.37, 3.75], "O48": [6.47, 2.63, 10.83], "O51": [10.38, 5.51, 1.54], "O52": [6.8, 4.63, 6.01], "O53": [4.03, 0.28, 2.8], "O55": [10.19, 10.54, 8.86], "O56": [8.39, 7.01, 2.81], "O57": [8.97, 9.66, 4.5], "O59": [9.5, 4.63, 7.32], "O60": [1.92, 5.51, 10.73], "O63": [1.47, 3.38, 1.17], "Sn68": [10.02, 1.52, 9.83], "Sn69": [8.26, 2.58, 1.06], "Sn70": [8.14, 3.27, 6.98], "Sn71": [9.41, 8.46, 5.99], "Sn72": [0.59, 9.4, 0.6], "Sn73": [0.18, 4.51, 11.29], "Sn74": [1.17, 6.69, 9.25], "Sn75": [0.75, 9.57, 8.07], "Sn79": [9.4, 8.89, 2.69], "Sn84": [10.15, 5.91, 3.5], "Zn85": [8.77, 6.46, 0.81], "Zn86": [6.54, 8.82, 3.48], "Zn88": [4.05, 10.44, 8.07], "Zn89": [0.86, 10.29, 4.32], "Zn90": [6.74, 1.71, 8.8], "Zn92": [8.67, 9.36, 8.74], "Zn95": [0.54, 1.51, 2.0], "Zn96": [8.92, 6.14, 8.5], "Zn98": [4.93, 2.47, 5.98], "Zn100": [6.3, 0.62, 2.68], "Zn101": [7.66, 0.4, 5.63], "Zn103": [0.29, 4.43, 6.56], "Zn104": [3.23, 2.05, 2.93], "Ge105": [9.58, 3.11, 4.05]}}, {"charge": "+1", "unpaired_electrons": 1, "carriers": "some spread over the cell", "bonds_of_the_added_Ge": "O at 1.73, O at 1.74, O at 1.78, O at 1.81 Å", "atoms_with_most_spin": [{"atom": "Sn74", "spin": 0.06, "from_the_added_atom_angstrom": 6.8, "bonds": "O at 2.00, O at 2.01, O at 2.04, O at 2.05, O at 2.13 Å"}], "unpaired_electrons_tried_in_either_method": [1], "starts": {"HSE06": 2, "r²SCAN": 19}, "largest_force_ev_per_angstrom": 0.014, "relaxed_positions_of_atoms_that_moved_over_0.15_angstrom": {"O1": [8.67, 0.9, 0.04], "O2": [0.03, 10.24, 2.47], "O5": [7.0, 2.33, 2.6], "O6": [0.1, 7.71, 3.44], "O8": [3.82, 3.19, 4.45], "O9": [6.77, 7.73, 5.05], "O10": [1.64, 5.3, 7.91], "O12": [9.82, 8.37, 0.77], "O13": [5.09, 0.93, 9.16], "O14": [0.99, 8.6, 9.97], "O15": [1.39, 2.87, 6.86], "O16": [0.18, 9.67, 6.16], "O17": [8.62, 1.9, 8.44], "O18": [9.92, 7.92, 7.9], "O19": [6.68, 1.87, 6.64], "O20": [10.4, 5.82, 9.87], "O22": [5.67, 5.51, 3.43], "O23": [9.78, 2.33, 2.5], "O26": [9.58, 3.21, 10.92], "O27": [7.65, 9.72, 2.2], "O29": [5.11, 8.76, 8.54], "O30": [4.69, 8.51, 2.93], "O32": [0.02, 4.28, 4.49], "O38": [9.03, 2.18, 5.41], "O40": [2.43, 9.07, 4.58], "O41": [3.26, 0.26, 0.1], "O42": [0.48, 0.63, 0.1], "O43": [6.11, 10.57, 4.47], "O46": [8.54, 4.5, 3.7], "O47": [1.51, 1.37, 3.76], "O48": [6.47, 2.62, 10.83], "O51": [10.4, 5.48, 1.52], "O52": [6.81, 4.62, 6.0], "O53": [4.04, 0.28, 2.81], "O55": [10.18, 10.55, 8.86], "O56": [8.41, 6.99, 2.8], "O57": [8.99, 9.66, 4.5], "O59": [9.5, 4.62, 7.32], "O60": [1.94, 5.48, 10.71], "O63": [1.47, 3.36, 1.18], "Sn68": [10.0, 1.52, 9.84], "Sn69": [8.25, 2.57, 1.08], "Sn70": [8.14, 3.26, 6.98], "Sn71": [9.42, 8.45, 5.99], "Sn72": [0.6, 9.42, 0.6], "Sn73": [0.19, 4.46, 11.25], "Sn74": [1.18, 6.7, 9.26], "Sn79": [9.4, 8.88, 2.69], "Sn84": [10.16, 5.89, 3.48], "Zn85": [8.81, 6.46, 0.79], "Zn86": [6.54, 8.81, 3.48], "Zn88": [4.04, 10.44, 8.09], "Zn89": [0.85, 10.29, 4.33], "Zn90": [6.74, 1.7, 8.79], "Zn92": [8.68, 9.34, 8.74], "Zn95": [0.55, 1.53, 2.0], "Zn96": [8.93, 6.14, 8.49], "Zn98": [4.93, 2.47, 5.99], "Zn100": [6.29, 0.61, 2.69], "Zn101": [7.66, 0.39, 5.64], "Zn103": [0.29, 4.45, 6.56], "Zn104": [3.23, 2.05, 2.94], "Ge105": [9.59, 3.1, 4.05]}}, {"charge": "0", "unpaired_electrons": 0, "carriers": "some trapped elsewhere in the film", "formation_energy_in_r2scan_ev": 0.46, "correction_included_in_hse06_ev": 0.16, "bonds_of_the_added_Ge": "O at 1.73, O at 1.74, O at 1.79, O at 1.79 Å", "trapped_pairs": [{"what": "a pair of electrons", "mainly_on": [{"atom": "Sn74", "share": 0.39, "from_the_added_atom_angstrom": 7.7, "bonds": "O at 2.17, O at 2.22, O at 2.26, O at 2.26 Å"}]}], "other_minima": [{"uncorrected_energy_over_this_in_hse06_ev": 0.21, "unpaired_electrons": 0, "carriers": "some spread over the cell"}, {"uncorrected_energy_over_this_in_hse06_ev": 0.97, "unpaired_electrons": 2, "carriers": "some away from the defect"}], "unpaired_electrons_tried_in_either_method": [0, 2], "starts": {"HSE06": 3, "r²SCAN": 38}, "largest_force_ev_per_angstrom": 0.053, "relaxed_positions_of_atoms_that_moved_over_0.15_angstrom": {"O1": [8.63, 0.89, 0.04], "O2": [0.09, 10.24, 2.44], "O4": [9.31, 6.61, 5.3], "O5": [6.99, 2.31, 2.66], "O6": [0.12, 7.7, 3.39], "O7": [7.36, 9.12, 9.98], "O8": [3.85, 3.16, 4.55], "O9": [6.84, 7.77, 5.13], "O10": [1.8, 5.51, 8.21], "O11": [2.13, 5.98, 5.18], "O12": [9.85, 8.46, 0.72], "O13": [5.11, 0.98, 9.16], "O14": [1.0, 8.68, 9.96], "O15": [1.56, 3.08, 6.87], "O16": [0.17, 9.71, 6.14], "O17": [8.67, 2.0, 8.48], "O18": [9.94, 8.01, 7.85], "O19": [6.72, 2.01, 6.71], "O20": [10.22, 5.77, 10.12], "O21": [7.35, 6.52, 10.83], "O22": [5.68, 5.53, 3.55], "O23": [9.75, 2.25, 2.59], "O24": [7.65, 4.41, 1.13], "O26": [9.65, 3.13, 11.06], "O27": [7.68, 9.76, 2.19], "O28": [5.02, 5.07, 12.06], "O29": [5.02, 8.84, 8.55], "O30": [4.78, 8.56, 2.96], "O31": [5.08, 5.78, 9.54], "O32": [0.04, 4.29, 4.35], "O33": [3.37, 3.03, 10.25], "O34": [3.08, 5.81, 2.47], "O35": [6.92, 6.93, 8.04], "O36": [2.03, 8.12, 7.63], "O37": [4.67, 6.57, 6.52], "O38": [9.05, 2.22, 5.47], "O39": [0.8, 2.85, 9.61], "O40": [2.45, 8.86, 4.49], "O42": [0.5, 0.7, 0.1], "O43": [6.12, 10.6, 4.5], "O44": [2.17, 0.21, 8.43], "O45": [4.38, 9.03, 6.14], "O46": [8.52, 4.5, 3.74], "O47": [1.52, 1.32, 3.88], "O48": [6.43, 2.66, 10.84], "O49": [4.3, 3.75, 7.53], "O51": [10.42, 5.51, 1.51], "O52": [6.96, 4.74, 6.12], "O53": [3.96, 0.24, 2.82], "O55": [10.15, 10.58, 8.86], "O56": [8.39, 7.06, 2.91], "O57": [9.01, 9.68, 4.44], "O58": [7.05, 4.12, 8.69], "O59": [9.87, 4.59, 7.14], "O60": [1.98, 5.4, 10.94], "O63": [1.44, 3.31, 1.33], "Sn64": [4.12, 10.15, 4.56], "Sn66": [2.47, 3.69, 8.51], "Sn68": [10.02, 1.54, 9.88], "Sn70": [8.31, 3.4, 7.06], "Sn71": [9.4, 8.51, 5.96], "Sn72": [0.65, 9.5, 0.52], "Sn73": [0.23, 4.46, 11.25], "Sn74": [2.52, 7.05, 9.56], "Sn75": [0.74, 9.57, 8.11], "Sn76": [7.36, 5.96, 4.56], "Sn79": [9.44, 8.89, 2.65], "Sn82": [3.18, 4.33, 0.92], "Sn84": [10.1, 5.9, 3.41], "Zn85": [9.18, 6.62, 0.31], "Zn86": [6.66, 8.82, 3.53], "Zn88": [3.97, 10.52, 8.11], "Zn89": [0.87, 10.22, 4.33], "Zn90": [6.72, 1.88, 8.82], "Zn92": [8.67, 9.36, 8.73], "Zn93": [6.02, 3.97, 2.39], "Zn95": [0.57, 1.57, 2.07], "Zn96": [9.98, 6.09, 8.31], "Zn97": [3.6, 5.01, 4.23], "Zn98": [4.92, 2.45, 6.09], "Zn99": [4.9, 6.74, 2.0], "Zn100": [6.33, 0.58, 2.71], "Zn101": [7.6, 0.52, 5.73], "Zn103": [0.76, 4.75, 6.25], "Zn104": [3.24, 2.03, 3.06], "Ge105": [9.59, 3.12, 4.09]}}, {"charge": "−1", "unpaired_electrons": 1, "carriers": "some spread over the cell", "bonds_of_the_added_Ge": "O at 1.73, O at 1.74, O at 1.79, O at 1.79 Å", "atoms_with_most_spin": [{"atom": "Sn74", "spin": 0.04, "from_the_added_atom_angstrom": 7.7, "bonds": "O at 2.18, O at 2.23, O at 2.27, O at 2.27 Å"}], "unpaired_electrons_tried_in_either_method": [1], "starts": {"HSE06": 2, "r²SCAN": 43}, "largest_force_ev_per_angstrom": 0.016, "relaxed_positions_of_atoms_that_moved_over_0.15_angstrom": {"O1": [8.63, 0.88, 0.04], "O2": [0.08, 10.25, 2.44], "O4": [9.31, 6.61, 5.3], "O5": [6.98, 2.3, 2.67], "O6": [0.11, 7.7, 3.39], "O7": [7.37, 9.11, 9.99], "O8": [3.84, 3.15, 4.55], "O9": [6.83, 7.77, 5.13], "O10": [1.78, 5.53, 8.2], "O11": [2.12, 5.97, 5.17], "O12": [9.83, 8.47, 0.71], "O13": [5.1, 0.97, 9.15], "O14": [0.98, 8.68, 9.96], "O15": [1.54, 3.09, 6.86], "O16": [0.16, 9.72, 6.14], "O17": [8.66, 2.0, 8.48], "O18": [9.94, 8.01, 7.85], "O19": [6.72, 2.01, 6.7], "O20": [10.21, 5.78, 10.1], "O21": [7.34, 6.51, 10.83], "O22": [5.67, 5.52, 3.55], "O23": [9.73, 2.24, 2.58], "O24": [7.62, 4.4, 1.15], "O26": [9.62, 3.14, 11.06], "O27": [7.66, 9.75, 2.19], "O28": [5.0, 5.06, 12.06], "O29": [5.02, 8.85, 8.56], "O30": [4.76, 8.55, 2.96], "O31": [5.08, 5.78, 9.54], "O32": [0.05, 4.28, 4.33], "O33": [3.35, 3.02, 10.26], "O34": [3.06, 5.8, 2.46], "O35": [6.91, 6.94, 8.04], "O36": [2.01, 8.12, 7.62], "O37": [4.66, 6.57, 6.52], "O38": [9.05, 2.21, 5.47], "O39": [0.77, 2.87, 9.61], "O40": [2.44, 8.87, 4.49], "O42": [0.49, 0.71, 0.09], "O43": [6.11, 10.59, 4.5], "O44": [2.16, 0.22, 8.44], "O46": [8.52, 4.49, 3.74], "O47": [1.51, 1.32, 3.88], "O48": [6.43, 2.65, 10.84], "O49": [4.29, 3.75, 7.53], "O50": [7.76, 9.57, 6.89], "O51": [10.41, 5.51, 1.5], "O52": [6.96, 4.74, 6.12], "O53": [3.96, 0.24, 2.82], "O55": [10.14, 10.58, 8.86], "O56": [8.38, 7.05, 2.9], "O57": [9.0, 9.7, 4.44], "O59": [9.87, 4.59, 7.13], "O60": [1.97, 5.38, 10.93], "O63": [1.42, 3.31, 1.33], "Sn64": [4.1, 10.16, 4.57], "Sn66": [2.45, 3.7, 8.51], "Sn68": [10.0, 1.54, 9.88], "Sn69": [8.23, 2.52, 1.13], "Sn70": [8.3, 3.39, 7.05], "Sn71": [9.39, 8.51, 5.95], "Sn72": [0.64, 9.51, 0.52], "Sn73": [0.21, 4.45, 11.23], "Sn74": [2.52, 7.06, 9.56], "Sn75": [0.73, 9.58, 8.11], "Sn76": [7.36, 5.96, 4.55], "Sn79": [9.42, 8.89, 2.65], "Sn82": [3.16, 4.33, 0.92], "Sn83": [4.71, 1.59, 11.02], "Sn84": [10.1, 5.9, 3.4], "Zn85": [9.18, 6.63, 0.29], "Zn86": [6.64, 8.82, 3.53], "Zn88": [3.96, 10.53, 8.07], "Zn89": [0.85, 10.23, 4.33], "Zn90": [6.71, 1.88, 8.8], "Zn92": [8.66, 9.35, 8.72], "Zn93": [6.0, 3.96, 2.39], "Zn95": [0.56, 1.57, 2.07], "Zn96": [10.02, 6.08, 8.29], "Zn97": [3.6, 5.01, 4.23], "Zn98": [4.91, 2.46, 6.1], "Zn99": [4.89, 6.73, 2.0], "Zn100": [6.31, 0.57, 2.71], "Zn101": [7.61, 0.52, 5.71], "Zn103": [0.75, 4.75, 6.23], "Zn104": [3.22, 2.03, 3.06], "Ge105": [9.6, 3.1, 4.09]}}]}